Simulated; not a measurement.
{"formula": "Sm2BiO2", "space_group": "I4/mmm", "property": "relaxed structure and formation energy", "method": {"name": "r²SCAN", "program": "our DFT code", "known_error": "On compounds of trivalent lanthanides with 4f in the core in our tests, it missed measured volumes by 1.5% and five formation enthalpies by 0.1 eV per atom on average. Its competing phases and elements may have used any of our builds. Put on one zero, their energies agreed within 0.13 meV per atom in nine of ten, but about one magnetic run in fifty ended in another state."}, "notes": ["A learned potential took the relaxation's first steps, and DFT finished it. No distortion of lower symmetry was looked for, except any that an order of spins or orbitals brings, so the crystal may be unstable against one.", "The values with spin–orbit coupling rest on a further run, with no atom moved. All the others leave it out. The coupling's change in the states at the Fermi level is from a coarse mesh of k-points, which in our tests left it up to 0.06 per eV per atom off.", "The hull is built from a list of measured and predicted phases of these elements, in the same method. Most of those were relaxed by a learned potential and then loosely by DFT, which in a few left the potential's cell as it was.", "The states at the Fermi level are averaged over about 0.1 eV.", "Our list of phases has no other structure of this formula, so none was compared.", "Sm is calculated as trivalent, with its 4f electrons held in the core, so their moment and levels are left out. Its PAW file is pslibrary's, regenerated with an added f projector that was set by agreement with VASP.", "Its values with spin–orbit coupling are our DFT code's without it, plus the changes that VASP finds in r²SCAN, since our DFT code can't add it with our PAW files that hold 4f electrons in the core."], "values": {"formation_energy_eV_per_atom": -2.885, "energy_above_hull_meV_per_atom": 0, "band_gap_eV": 0.0, "states_at_fermi_level_per_eV_per_atom": 0.13, "unenhanced_sommerfeld_coefficient_mJ_per_K2_per_mol_of_atoms": 0.31, "density_g_per_cm3": 8.37, "volume_Å3_per_atom": 21.49, "magnetic_order_without_4f_moments": "none", "formation_energy_with_spin_orbit_eV_per_atom": -2.88, "band_gap_with_spin_orbit_eV": 0.0, "states_at_fermi_level_with_spin_orbit_per_eV_per_atom": 0.11, "dimensions_of_bonding": 3, "is_polar": false, "nearest_neighbours_Å": {"Sm–O": 2.29, "Sm–Bi": 3.61}, "neighbours": {"Sm": "4 O at 2.29 Å, 4 Bi at 3.61 Å and 4 Sm at 3.62 Å", "Bi": "8 Sm at 3.61 Å", "O": "4 Sm at 2.29 Å"}, "shortest_distances_of_other_pairs_Å": {"Bi–Bi": 3.95}, "lowest_mixture_of_other_formulas": [{"formula": "Sm2O3", "space_group": "Ia-3", "share_of_atoms": 0.667, "formation_energy_eV_per_atom": -3.724, "structure_is_from": "the Materials Project"}, {"formula": "SmBi", "space_group": "Fm-3m", "share_of_atoms": 0.267, "formation_energy_eV_per_atom": -1.179, "structure_is_from": "the Materials Project"}, {"formula": "Bi", "share_of_atoms": 0.067}], "energy_above_that_mixture_meV_per_atom": -88}, "structure": {"cell": {"a": 3.95, "c": 13.775}, "sites": [["Sm", "4e", 0, 0, 0.3337], ["Bi", "2a", 0, 0, 0], ["O", "4d", 0, 0.5, 0.25]], "relaxed_in": "r²SCAN", "before_relaxation": {"source": "a calculated one from the Materials Project", "space_group": "I4/mmm", "cell": {"a": 3.953, "c": 13.774}, "sites": [["Sm", "4e", 0, 0, 0.3337], ["Bi", "2a", 0, 0, 0], ["O", "4d", 0, 0.5, 0.25]]}}, "notes_on_the_results": {"notes": ["Through its 4 O, Sm shares edges with 4 Sm, and corners with 4 Sm (Sm–O–Sm 119°). That count leaves out Bi.", "The formation energy is relative to rhombohedral Sm (with weak antiferromagnetic 5d moments in r²SCAN; another order or stacking of that metal may lie slightly lower), rhombohedral Bi and O₂ molecules.", "The relaxed crystal is itself among the listed phases, one from the Materials Project, and the Materials Project or the COD lists a sample in its space group.", "Formation energies here have false steps from one lanthanide to the next. In our tests against measurement, and relative to La₂O₃, the sesquioxides in plain r²SCAN are bound too weakly by 0.4 eV for each Pr, 0.25 for Nd and 0.1 for Sm, and too strongly for Tb to Tm. The steps are smaller in alloys. The energy above the hull mostly cancels these steps. These calculations overstate the lanthanides' contraction.", "No lower state came from starting with parallel spins.", "In r²SCAN the crystal came out without moments, but a metal with much Sm can have a lower state with weak 5d moments, as the element has. Its formation energy, and any height above the hull, would then be slightly too high."]}, "run_times": {"relaxation_and_ground_state": ["The learned potential PET-OMat, first guess at the structure, which DFT may not use (5 atoms): 7 s on 4 vCPUs (Intel Xeon).", "Our DFT code, r²SCAN single point, 5 runs (5 atoms): from 7 s (100 k-points, spin-polarised) to 11 s (800 k-points) on 4 vCPUs (AMD EPYC), summing to 43 s.", "Our DFT code, r²SCAN relaxation (5 atoms, 400 k-points, 6 steps): 8 s on 4 vCPUs (AMD EPYC).", "Our DFT code, r²SCAN single point with band energies (5 atoms, 400 k-points, bands at 184 k-points): 12 s on 4 vCPUs (AMD EPYC)."]}}